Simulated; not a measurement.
{"formula": "CuNiMnTe3", "space_group": "P2_1/m", "property": "plasma frequency and Fermi velocity", "method": {"name": "r²SCAN+rVV10", "program": "The DFT code and BoltzTraP2 26.3.1", "known_error": "In our tests on 28 metals, its plasma frequencies missed the measured ones by 13% in the median and were mostly too high, most of all in the magnets Fe and FeSn, at 1.7 and 2.6 times the measured."}, "notes": ["BoltzTraP2 interpolated the bands from 544 irreducible k-points. The sums over the Fermi surface are at 300 K, without spin–orbit coupling. The plasma frequency is Drude's, unscreened. All electrons are taken to have one mean free path λ, which isn't calculated. Correlations that make electrons heavier are left out.", "These are the figures of the magnetic order that is given, and can change much with that order.", "The remaining notes are on the crystal's structure and ground state.", "r²SCAN+rVV10 can give a metal moments that are too large, or that the real one lacks, and can choose the wrong order."], "structure": {"cell": {"a": 7.435, "b": 3.805, "c": 10.087, "beta": 106.36}, "sites": [["Cu", "2e", 0.0938, 0.25, 0.0844], ["Ni", "2e", 0.5429, 0.25, 0.4285], ["Mn", "2e", 0.7017, 0.25, 0.7027], ["Te", "2e", 0.0745, 0.25, 0.8241], ["Te", "2e", 0.2338, 0.25, 0.4961], ["Te", "2e", 0.4572, 0.25, 0.1707]], "relaxed_in": "r²SCAN+rVV10", "starting_structure": "a calculated one from the Open Quantum Materials Database"}, "values": {"plasma_frequency_eV": 2.78, "rms_fermi_velocity_1e5_m_per_s": 4.01, "resistivity_times_mean_free_path_1e-16_ohm_m2": 26.8, "lowest_plasma_frequency_eV": 1.76, "highest_plasma_frequency_eV": 3.84, "resistivity_times_mean_free_path_along_best_axis_1e-16_ohm_m2": 15.0, "resistivity_times_mean_free_path_along_worst_axis_1e-16_ohm_m2": 59.3, "spin_polarisation_of_current_percent": 20}, "ground_state": {"method": "r²SCAN+rVV10", "program": "dft", "energy_above_hull_meV_per_atom": 39, "magnetic_order": "ferrimagnetic"}, "notes_on_the_results": {"notes": ["The plasma frequency is 3.84 eV along b, 2.32 at 16° from [101] and 1.76 at 2° from [10−1], with a root mean square of 2.78.", "The resistivity times λ is 15.0 × 10⁻¹⁶ Ω m² along b, 35.3 at 14° from [101] and 59.3 at 4° from [10−1], with a harmonic mean of 26.8.", "The mean plasma frequency is 2.15 eV for the majority spin and 1.76 eV for the minority spin, which add in squares. In these sums the two spins have 0.27 and 0.15 states per eV and atom, with root-mean-square velocities of 3.86 and 4.25 × 10⁵ m/s. With one relaxation time, the current's spin polarisation is 20%, in favour of the majority spin."]}, "run_times": {"this_property": ["r²SCAN+rVV10 single point with band energies, 6 runs (12 atoms, 320 k-points, spin-polarised): from 48 s (bands at 216 k-points) to 74 s (bands at 320 k-points) on 16 vCPUs (AMD EPYC), summing to 5.7 min.", "BoltzTraP2, band interpolation and Boltzmann transport, 3 runs (12 atoms): from 4 s (15 bands, 84 irreducible k-points) to 4 s (15 bands, 544 irreducible k-points) on 4 vCPUs (AMD EPYC), summing to 12 s.", "Together these used 92 vCPU-minutes."]}}